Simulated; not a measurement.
{"formula": "MnSn(BO3)2", "space_group": "R-3", "property": "orbital make-up of the electronic states", "method": {"name": "r²SCAN+U (U = 1.7 eV on Mn), with Löwdin's projections of the states", "program": "our DFT code", "known_error": "In our tests on eleven compounds of Cr to Ni, VASP's U, which acts on other orbitals than our DFT code's, gave the d states 1 to 9 points more of the valence edge, in one made the lowest empty state another band's, and moved the d states' centre up by up to 0.4 eV and the anion's p down by up to 0.6 in the five where those were compared, while another choice of orbitals often changes a share by 10 to 60% of itself."}, "notes": ["Our DFT code projects the states on free atoms' orbitals, made orthogonal by Löwdin's method, and our own script averages over energy, so counts and shares are approximate.", "A shell's centre is the mean energy of the middle 80% of its filled states, over all its element's atoms, and its marks are the means around their 10% and 90% points. Its count includes its share of the bonds, so a formally empty shell has one too.", "What a shell has below the lowest energy that is counted, as in the 2s bands of N, O and F, is left out, so its count can be short.", "Energies are from the valence-band top, and states are counted down to −12 eV, or −17 for Sn 5s. A shell may have gaps between its marks, so its centre is a mean and needn't be a level. Weight in a distant band can pull a mark far out, and the centre too.", "The U lowers the filled states of the shell that it acts on and raises the empty ones, so these figures depend on its size.", "The shares of the highest filled and the lowest empty state are means over any states that are degenerate with them. Those within 0.3 eV can differ, since a flatter band nearby can outweigh that state.", "These states are calculated without spin–orbit coupling, which would split Sn 5p.", "The remaining notes are on the crystal's structure and ground state.", "In our tests on oxides of divalent Mn or Ni, the gap in r²SCAN with a U was mostly too narrow, by up to 1.8 eV.", "r²SCAN+U can choose the wrong magnetic order, or give one to a crystal that really has none."], "caution": "Some of these results are doubtful; see the notes after them.", "structure": {"cell": {"a": 4.783, "c": 15.339}, "sites": [["Mn", "3a", 0, 0, 0], ["Sn", "3b", 0, 0, 0.5], ["B", "6c", 0, 0, 0.2449], ["O", "18f", 0.0132, 0.2942, 0.2459]], "relaxed_in": "r²SCAN+U (U = 1.7 eV on Mn)", "starting_structure": "a measured one from the Crystallography Open Database"}, "values": {"filled_shells": {"Mn 3d": {"electrons_per_atom": 5.1, "centre_eV": -1.96, "lower_mark_eV": -4.5, "upper_mark_eV": -0.2}, "Sn 5s": {"electrons_per_atom": 0.7, "centre_eV": -8.38, "lower_mark_eV": -9.1, "upper_mark_eV": -4.5}, "Sn 5p": {"electrons_per_atom": 0.9, "centre_eV": -5.96, "lower_mark_eV": -7.7, "upper_mark_eV": -3.1}, "B 2p": {"electrons_per_atom": 1.0, "centre_eV": -5.7, "lower_mark_eV": -7.3, "upper_mark_eV": -3.2}, "O 2p": {"electrons_per_atom": 5.0, "centre_eV": -4.08, "lower_mark_eV": -7.3, "upper_mark_eV": -1.7}}, "shares_within_0.3_eV_of_the_valence_band_top_percent": {"Mn 3d": 56, "O 2p": 38, "B 2p": 1, "the rest": 4}, "shares_within_0.3_eV_of_the_conduction_band_bottom_percent": {"Sn 5s": 37, "O 2p": 14, "B 2p": 3, "Sn 5p": 1, "the rest": 44}, "shares_of_the_highest_filled_state_percent": {"Mn 3d": 51, "O 2p": 45, "B 2p": 1, "the rest": 3}, "shares_of_the_lowest_empty_state_percent": {"Sn 5s": 35, "O 2p": 12, "B 2p": 2, "the rest": 51}}, "ground_state": {"method": "r²SCAN+U", "program": "our DFT code", "energy_above_hull_meV_per_atom": 0, "magnetic_order": "antiferromagnetic"}, "notes_on_the_results": {"notes": ["The rest of the states lies in shells that aren't named, such as most elements' outer s, or in no orbital, as between the atoms. At the conduction-band bottom it is so large that the named shells are a poor description. Most metals' empty p shells aren't projected on, so their neighbours' counts and shares take in part of that weight."]}, "run_times": {"this_property": ["Our DFT code, r²SCAN+U single point with density of states (20 atoms, 120 k-points, 960-point k-mesh for the density of states, spin-polarised): 1.8 min on 16 vCPUs (AMD EPYC)."]}}